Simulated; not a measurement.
{"formula": "CsSn", "space_group": "I4_1/acd", "property": "relaxed structure and formation energy", "method": {"name": "r²SCAN", "program": "dft", "known_error": "On alloys and other crystals with few anions or none in our tests, it missed measured formation enthalpies by 0.05 eV per atom and volumes by 1.5% on average. Its competing phases and elements may have used any of our builds. Put on one zero, their energies agreed within 0.13 meV per atom in nine of ten, but about one magnetic run in fifty ended in another state."}, "notes": ["A learned potential took the relaxation's first steps, and DFT finished it. No distortion of lower symmetry was looked for, except any that an order of spins or orbitals brings, so the crystal may be unstable against one.", "The values with spin–orbit coupling rest on a further run, with no atom moved. All the others leave it out.", "The hull is built from a list of measured and predicted phases of these elements, in the same method. Most of those were relaxed by a learned potential and then loosely by DFT, which in a few left the potential's cell as it was.", "A label such as Cs1 counts that element's sites, in the structure's order.", "The formation energy is relative to bcc Cs and grey Sn."], "structure": {"origin_choice": 2, "cell": {"a": 12.257, "c": 20.059}, "sites": [["Cs", "16e", 0.1425, 0, 0.25], ["Cs", "16f", 0.1197, 0.3697, 0.125], ["Sn", "32g", 0.0623, 0.1466, 0.427]], "relaxed_in": "r²SCAN", "before_relaxation": {"source": "a measured one from the Crystallography Open Database", "space_group": "I4_1/acd", "origin_choice": 2, "cell": {"a": 12.122, "c": 19.82}, "sites": [["Cs", "16e", 0.1443, 0, 0.25], ["Cs", "16f", 0.1184, 0.3684, 0.125], ["Sn", "32g", 0.062, 0.1458, 0.4274]]}}, "values": {"formation_energy_eV_per_atom": -0.417, "energy_above_hull_meV_per_atom": 0, "cohesive_energy_eV_per_atom": 2.39, "band_gap_eV": 0.96, "gap_is_direct": true, "least_direct_gap_eV": 0.96, "density_g_per_cm3": 4.44, "volume_Å3_per_atom": 47.09, "magnetic_order": "none", "formation_energy_with_spin_orbit_eV_per_atom": -0.419, "band_gap_with_spin_orbit_eV": 0.95, "least_direct_gap_with_spin_orbit_eV": 0.95, "dimensions_of_bonding": 3, "is_polar": false, "nearest_neighbours_Å": {"Sn–Sn": 2.95, "Cs–Sn": 4.04}, "neighbours": {"Cs1": "8 Sn at 4.06 to 4.14 Å and 4 Cs (2 at 4.16 and 2 at 4.38 Å)", "Cs2": "6 Sn (4 at 4.04 and 2 at 4.19 Å) and 5 Cs (1 at 4.15, 2 at 4.16 and 2 at 4.38 Å)", "Sn": "3 Sn (2 at 2.95 and 1 at 2.96 Å) and 7 Cs at 4.04 to 4.19 Å"}, "lowest_mixture_of_other_formulas": [{"formula": "CsSn2", "space_group": "C2/m", "share_of_atoms": 0.536, "formation_energy_eV_per_atom": -0.276, "structure_is_from": "our own calculations"}, {"formula": "Cs9Sn4", "space_group": "P6_3/mmc", "share_of_atoms": 0.464, "formation_energy_eV_per_atom": -0.174, "structure_is_by_analogy": true}], "energy_above_that_mixture_meV_per_atom": -188}, "measured": ["Measured at 295 K: a = 12.122 Å and c = 19.820 Å (Baitinger et al., Zeitschrift für Kristallographie - New Crystal Structures 214, 457, 1999; COD 8101632). The relaxed volume is 3.5% larger. In the measured cell, the relaxed fractional coordinates put every atom within 0.03 Å of its measured place.", "Measured: volume 45.51 Å³/atom (295 K, diffraction)."], "notes_on_the_results": {"notes": ["Another structure of this formula, a measured one (COD 1535391) in space group P-43n, lies 2 meV per atom below the crystal, which counts as a tie, and its volume is about 5% larger.", "The relaxed crystal is itself among the listed phases, one from the Materials Project, and the Materials Project or the COD lists a sample in its space group.", "No moments survive from a start with parallel spins.", "The band gap is direct, at Γ.", "At its size, the gap in r²SCAN is typically 20 to 40% too narrow, by our tests, and can be under half the real one."]}, "run_times": {"relaxation_and_ground_state": ["The learned potential PET-MAD, first guess at the structure, which DFT may not use (32 atoms): 9 s on 4 vCPUs (Intel Xeon).", "r²SCAN single point, 2 runs (32 atoms, 2×2×2 k-mesh): 24 s and 33 s (spin-polarised) on 4 vCPUs.", "r²SCAN relaxation, 2 runs (32 atoms): 61 s (3×3×3 k-mesh, 2 steps) and 72 s (16 k-points, 5 steps) on 4 vCPUs (Intel Xeon).", "r²SCAN single point with band energies, 2 runs (32 atoms, 16 k-points): 49 s (bands at 8 k-points) and 72 s (bands at 32 k-points) on 4 vCPUs.", "r²SCAN+SOC single point with band energies (32 atoms, 2×2×2 k-mesh, bands at 9 k-points): 72 s on 16 vCPUs (AMD EPYC).", "Together these used 41 vCPU-minutes."]}}